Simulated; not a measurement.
{"formula": "Co4Pt", "space_group": "I4/m", "property": "surface energy and work function", "of": {"face": "(1 0 1)", "termination": "Co, with Co at 0.65 Å and Pt at 1.23 Å beneath it as cut"}, "method": {"name": "r²SCAN on a slab", "program": "dft", "known_error": "In our r²SCAN tests on four faces of Fe and Ni, work functions were 0.25 to 1.0 eV too low, and Fe's mean surface energy matched measurement; other magnets' are untested."}, "notes": ["The slab was started in the crystal's magnetic order, and no other was tried at the face.", "The surface stress is rough: in our test on one face of a metal, it went from 0.8 to 1.9 N/m with the mesh and the thickness.", "The moments are sizes, for each element's outermost atoms, however deep those lie. Each is within a sphere whose radius is about 0.4 of its atom's shortest bond, so a change in that bond at the face changes the value by that alone.", "The cut breaks 46.3 Co–Co (2.46 to 2.62 Å) and 20.6 Co–Pt (2.58 Å) bonds per nm², for the two new faces together.", "The slab is bare and stoichiometric. A learned potential (PET-OMat) chose its cut and starting positions, from which r²SCAN relaxed it. A reconstruction may have been missed, and no other thickness was tried.", "The values leave out spin–orbit coupling.", "The remaining notes are on the crystal's structure and ground state.", "r²SCAN puts the magnetic metals Cr, Fe and Co too low in energy beside many of their compounds, so one that has been made can seem unstable, most of all where that element is among its competing phases.", "r²SCAN can give a metal moments that are too large, or that the real one lacks, and can choose the wrong order."], "values": {"surface_energy_J_per_m2": 2.25, "work_function_eV": 4.31, "tensile_surface_stress_averaged_over_directions_N_per_m": 0.7, "outer_atoms_move_out_from_slab_middle_A": {"Co": -0.22}, "moment_within_spheres_of_topmost_atoms_μB": {"Co": 2.16, "Pt": 0.38}, "their_moment_within_spheres_in_the_crystal_μB": {"Co": 2.04, "Pt": 0.4}}, "structure": {"cell": {"a": 5.739, "c": 3.606}, "sites": [["Co", "8h", 0.192, 0.4047, 0], ["Pt", "2a", 0, 0, 0]], "relaxed_in": "r²SCAN", "starting_structure": "a calculated one from the Alexandria database", "slab": {"atoms": 20, "thickness_A": 12.2, "surface_cell": {"a": 4.44, "b": 4.44, "gamma": 80.5}}}, "ground_state": {"method": "r²SCAN", "program": "dft", "energy_above_hull_meV_per_atom": 58, "magnetic_order": "ferromagnetic"}, "run_times": {"this_property": ["The learned potential PET-OMat, first guess at the structure, which DFT may not use (5 atoms): 8 s on 4 vCPUs (Intel Xeon).", "The learned potential PET-OMat, screening and relaxations of candidate slabs, 3 runs (at most 96 atoms): from 37 s (1 face) to 69 s (15 faces) on 16 vCPUs, summing to 2.6 min.", "r²SCAN relaxation in a fixed cell (25 atoms, 54 k-points, spin-polarised, cell with vacuum, 5 steps): 1.9 min on 16 vCPUs (AMD EPYC).", "r²SCAN single point, 2 runs (spin-polarised): 58 s (5 atoms, 3,718 k-points) and 2.2 min (25 atoms, 104 k-points, cell with vacuum) on 16 vCPUs (AMD EPYC).", "r²SCAN single point (5 atoms, 3,224 k-points, spin-polarised): 2.5 min on 4 vCPUs (Intel Xeon 6975P-C).", "r²SCAN relaxation in a fixed cell, 2 runs (spin-polarised, cell with vacuum): 41 s (15 atoms, 100 k-points, 5 steps) and 82 s (20 atoms, 81 k-points, 4 steps) on 16 vCPUs (AMD EPYC).", "r²SCAN single point, 3 runs (spin-polarised): from 53 s (5 atoms, 3,600 k-points) to 2.3 min (20 atoms, 169 k-points, cell with vacuum) on 16 vCPUs (AMD EPYC), summing to 4.2 min.", "Together these used 3.9 vCPU-hours.", "These runs were for 3 cuts of its faces together."]}}